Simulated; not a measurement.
{"formula": "Ba2Ta3WO12", "space_group": "R-3m", "property": "magnetic ground state among collinear orders", "method": {"name": "r²SCAN+U (U = 3 eV on W)", "program": "dft", "known_error": "On oxides and halides with a U in our tests, it told rightly whether a magnet has a net moment or is an antiferromagnet in 158 of 184, missed measured ordered moments by 0.3 μB on average, and gave an order to 10 of 11 that really have none. Its competing phases and elements may have used any of our builds. Put on one zero, their energies agreed within 0.13 meV per atom in nine of ten, but about one magnetic run in fifty ended in another state."}, "notes": ["The moments are spins alone, and a site's is that within a sphere whose radius is about 0.4 of its atom's shortest bond. That holds only a third to three quarters of a 4d or 5d ion's spin.", "The values with spin–orbit coupling rest on a further run, with no atom moved and the spins started along c. All the others leave it out.", "The gap in r²SCAN+U may be too narrow, but a U on Mo or W can also open a gap in a crystal that is really a metal.", "The magnetic orders were compared without spin–orbit coupling, which is strong on W, and can change which is lowest.", "A U can give moments to a compound with one d electron that really has none, as it does the metal SrVO₃, and VO₂, whose ions really pair."], "caution": "Some of these results are doubtful; see the notes after them.", "structure": {"cell": {"a": 7.41, "c": 17.745}, "sites": [["Ba", "6c", 0, 0, 0.3284], ["Ta", "9d", 0.5, 0, 0.5], ["W", "3a", 0, 0, 0], ["O", "18h", 0.1229, 0.8771, 0.193], ["O", "18h", 0.1297, 0.8703, 0.9414]], "relaxed_in": "r²SCAN+U (U = 3 eV on W)", "starting_structure": "a calculated one from the Alexandria database"}, "values": {"magnetic_order": "antiferromagnetic", "kind_of_order_is_decided_in_this_method": true, "net_moment_μB_per_formula_unit": 0.0, "site_moments_μB": {"W": [0.46, -0.46]}, "with_spin_orbit": {"sizes_of_spin_moments_μB": {"W": 0.43}}, "without_it_on_the_same_k_points": {"sizes_of_spin_moments_μB": {"W": 0.46}}, "list_of_orders": [{"order": "the ground state's order (spins opposed in all of the W–W pairs at 7.30 Å)", "energy_meV_per_magnetic_atom": -1.1}, {"order": "spins opposed in 2/3 of the W–W pairs at 7.30 Å", "energy_meV_per_magnetic_atom": -0.8}, {"order": "spins opposed in 1/3 of the W–W pairs at 7.30 Å", "energy_meV_per_magnetic_atom": -0.4}, {"order": "parallel spins", "energy_meV_per_magnetic_atom": 0}]}, "ground_state": {"method": "r²SCAN+U", "program": "dft", "energy_above_hull_meV_per_atom": 107}, "notes_on_the_results": {"notes": ["By their coarse meshes of k-points, the list's energies can be several meV off.", "Spins are opposed in all of the W–W pairs at 7.30 Å and in none at 7.41 Å. The spins form alternating (001) layers, 5.9 Å apart. With its spins parallel, the net moment is 1.00 μB per formula unit, which counts the spin outside the spheres too. The spins lie 7.3 Å or more apart and hardly couple, so they would be paramagnetic at all but the lowest temperatures.", "This is the lowest state found from five collinear starts. The list's distances and energies, per W, are from rougher runs with fewer k-points, on the structure relaxed from parallel spins. With the full k-points, and relaxed only where that promised a gain, this state lies 1.1 meV per W below parallel spins. Relaxing this order promised next to no gain, so its structure is the one to which the parallel start relaxed. The list leaves out the state without moments, which lies at +767.", "The electrons with a U may settle in several states, and this is the lowest that a search found in this cell.", "The ground state's band edges weren't searched for again with spin–orbit coupling, so its gap with that may be too wide."]}}